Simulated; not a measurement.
{"formula": "Ni8GaP2", "space_group": "P-1", "property": "electric field gradients and quadrupole couplings", "method": {"name": "r²SCAN", "program": "our DFT code", "known_error": "In our tests on 74 crystals, 83 quadrupole couplings of various elements lay typically 10% from the measured ones, and within 25% four times in five, though small ones can be far off."}, "notes": ["The gradients are for atoms at rest. Vzz is the tensor's principal value of largest size. A coupling is the size of eQVzz/h, for the isotope's tabulated quadrupole moment Q (Stone, IAEA, INDC(NDS)-0833, 2021). A site's number counts its element's sites in the structure's order.", "The gradient at Ni1, Ni2, Ni3 and Ni4 is less sure than the known error says. In our repeats of gradients over 0.3 × 10²¹ V/m² that passed our other checks, our DFT code's and VASP's sizes differed by over a quarter at 17 of 48 sites of Ni and 12 of 44 of Ir, against 4% of all others."], "caution": "Some of these results are doubtful; see the notes after them.", "structure": {"cell": {"a": 4.325, "b": 4.91, "c": 6.421, "alpha": 109.91, "beta": 104.7, "gamma": 97.61}, "sites": [["Ni", "2i", 0.1496, 0.8997, 0.3572], ["Ni", "2i", 0.2043, 0.4249, 0.3762], ["Ni", "2i", 0.2485, 0.5794, 0.9752], ["Ni", "2i", 0.3856, 0.8986, 0.7664], ["Ga", "1a", 0, 0, 0], ["P", "2i", 0.3831, 0.3116, 0.6801]], "relaxed_in": "r²SCAN", "starting_structure": "a calculated one from the Alexandria database"}, "values": {"sites": {"Ni1": {"Vzz_1e21_V_per_m2": -2.54, "asymmetry": 0.94, "isotope": "61Ni", "quadrupole_coupling_size_MHz": 9.96, "highest_NQR_line_MHz": 5.67}, "Ni2": {"Vzz_1e21_V_per_m2": -2.92, "asymmetry": 0.86, "isotope": "61Ni", "quadrupole_coupling_size_MHz": 11.5, "highest_NQR_line_MHz": 6.4}, "Ni3": {"Vzz_1e21_V_per_m2": -3.8, "asymmetry": 0.1, "isotope": "61Ni", "quadrupole_coupling_size_MHz": 14.9, "highest_NQR_line_MHz": 7.46}, "Ni4": {"Vzz_1e21_V_per_m2": 3.2, "asymmetry": 0.48, "isotope": "61Ni", "quadrupole_coupling_size_MHz": 12.5, "highest_NQR_line_MHz": 6.5}, "Ga": {"Vzz_1e21_V_per_m2": 9.1, "asymmetry": 0.17, "Vzz_axis": "at 79° to its shortest bond (to Ni)", "isotope": "69Ga", "quadrupole_coupling_size_MHz": 37.6, "highest_NQR_line_MHz": 18.9}, "P": {"Vzz_1e21_V_per_m2": -2.87, "asymmetry": 0.79}}}, "ground_state": {"method": "r²SCAN", "program": "our DFT code", "energy_above_hull_meV_per_atom": 63, "magnetic_order": "none"}, "notes_on_the_results": {"notes": ["By Löwdin's projections, Ga's p orbital along the axis of Vzz holds 0.81 electrons, and the two across it 0.97 each on average. These counts move charge from anions to cations, so they compare only between sites with like neighbours, and to about 0.03 electron. In our tests an imbalance of under 0.2 electron followed the gradient poorly.", "At Ni1, Ni2, Ni3, Ni4 and P, a coarser mesh of k-points may change the gradient by up to a quarter, or by 0.04 × 10²¹ V/m² where it is small.", "Where the asymmetry is near 1, Vzz's sign and axis say little."]}, "run_times": {"this_property": ["Our DFT code, r²SCAN single point with electric field gradients, 2 runs (11 atoms): 49 s (784 k-points) and 89 s (1,870 k-points) on 16 vCPUs.", "Our DFT code, r²SCAN single point (11 atoms, 784 k-points): 51 s on 16 vCPUs (AMD EPYC).", "Together these used 50 vCPU-minutes."]}}